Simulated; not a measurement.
{"formula": "PHF4", "space_group": "P2_1/c", "property": "effective masses", "method": {"name": "r²SCAN+rVV10 without spin–orbit coupling or phonons, as the bare bands' conductivity masses, averaged over each edge's carriers at 300 K", "program": "The DFT code and BoltzTraP2 26.3.1"}, "notes": ["A carrier's mass is the harmonic mean over directions.", "The distance to the next band is the least at one k-point, among the states within 0.1 eV of the edge.", "Coordinates of k are in the reciprocal axes of the conventional cell.", "The remaining notes are on the crystal's structure and ground state.", "In a crystal of molecules, the gap in r²SCAN+rVV10 was typically 35 to 45% narrower than by G₀W₀ in our tests."], "caution": "Some of these results are doubtful; see the notes after them.", "structure": {"cell": {"a": 4.447, "b": 7.814, "c": 9.224, "beta": 118.21}, "sites": [["P", "4e", 0.1872, 0.2138, 0.1779], ["H", "4e", 0.3373, 0.1082, 0.1104], ["F", "4e", 0.0557, 0.6399, 0.921], ["F", "4e", 0.1312, 0.5824, 0.383], ["F", "4e", 0.2457, 0.1972, 0.3565], ["F", "4e", 0.5113, 0.1584, 0.7405]], "relaxed_in": "r²SCAN+rVV10", "starting_structure": "a calculated one from the Materials Project"}, "values": {"electron_mass_mₑ": 2.9, "electron_masses_by_direction_mₑ": {"at 2° from c": 1.3, "along b": 5.0, "at 2° from the normal to the bc plane": 24}, "electron_density_of_states_mass_mₑ": 5.9, "effective_density_of_conduction_states_at_300_K_per_cm3": 3.6e+20, "conduction_bottom_at": "near k = (0.35, 0, −0.08)", "distance_to_the_next_conduction_band_eV": 0.04, "hole_mass_mₑ": 3.2, "hole_masses_by_direction_mₑ": {"at 9° from a": 1.9, "along b": 2.6, "at 9° from the normal to the ab plane": 23}, "hole_density_of_states_mass_mₑ": 5.7, "effective_density_of_valence_states_at_300_K_per_cm3": 3.4e+20, "valence_top_at": "zone-boundary point k = (0.5, 0, 0)", "distance_to_the_next_valence_band_eV": 0.0}, "ground_state": {"method": "r²SCAN+rVV10", "program": "dft", "energy_above_hull_meV_per_atom": 24, "magnetic_order": "none"}, "notes_on_the_results": {"on_the_method": {"known_error": "We have no test on crystals of molecules or on bands as narrow as its holes', whose masses depend strongly on the functional, and whose real carriers often hop as small polarons."}}, "run_times": {"this_property": ["r²SCAN+rVV10 single point with band energies, 6 runs (24 atoms, 45 k-points): from 7 s (bands at 64 k-points) to 43 s (bands at 293 k-points) on 16 vCPUs, summing to 1.8 min.", "r²SCAN+rVV10 single point with band energies (24 atoms, 45 k-points, bands at 2 k-points): 10 s on 4 vCPUs (AMD EPYC).", "BoltzTraP2, band interpolation and Boltzmann transport (24 atoms, 7 bands, 641 irreducible k-points): 31 s on 4 vCPUs (AMD EPYC).", "Together these used 32 vCPU-minutes."]}}